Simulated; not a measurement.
{"material": "I4/mcm Ni₂B(101) on Fm-3m NbC(100)", "family": "joints between two conductors", "design": {"substrate": "NbC", "film": "Ni2B", "fit": 1}, "method": "One abrupt interface between two stoichiometric slabs in vacuum, at 0 K, with the film strained to the substrate. Indices are on the axes of each space group's standard setting. Each crystal was relaxed beforehand in r²SCAN+rVV10 in VASP. The learned potential PET-MAD ranked its faces and endings, and with D3 chose the arrangement, and but for magnetic metals and some other magnets set the film's thinning and inner displacements and each slab's far face, which DFT holds as they are. r²SCAN+rVV10 in our DFT code (PAW, 480 eV, dipole correction) relaxed up to 6 Å on each side of the interface, and the same atoms of each slab alone, for up to three pairs of endings. The values are those of the pair with the highest work of separation less the cost of its two cuts, which is the potential's less what the bare slabs gain in DFT.", "check_against_measurements": {"summary": "The works were compared with published values for 30 pairs. The 6 pairs of solid elements, whose values rest on estimated surface energies, were 0.27 J/m² off (root mean square), but the 24 of a metal on a carbide, nitride or boride, mostly measured as liquid drops and then raised by 28% (the median by which the solid metals' calculated surface energies exceed their liquids' measured surface tensions), were 1.3 J/m² too high on average, and their differences hardly beat predicting none (1.15 against 1.26 J/m²). The work functions of 41 faces, nearly all of elements, were 0.31 eV off, and 0.11 eV too low on average. Works between other compounds, and the distance, are unchecked. About a fifth of the library was added after this comparison: most of its magnets, ordered alloys and semimetals, every crystal of over 24 atoms, and those with Pr, Nd or a noble gas.", "properties": {"work of separation": {"bar": "missed, with an error in a change of 1.18 J/m², against a bar of 0.45 and 1.44 for predicting no change", "least_change_taken_as_resolved": "1.45 J/m²"}, "contact potential": {"bar": "missed, with an error in a change of 0.41 eV, against a bar of 0.30 and 0.82 for predicting no change", "least_change_taken_as_resolved": "0.45 eV"}}}, "warnings": ["Nothing tests how far the two crystals would react in time, or whether this interface could be grown. Other faces, endings or oxygen contents can give very different values."], "substrate": {"formula": "NbC", "space_group": "Fm-3m", "lattice_lengths_A": [4.475, 4.475, 4.475], "face": "(100)", "cells_in_the_ending": 1, "outer_planes_before_relaxing": "NbC, NbC at 2.2 Å", "on_the_relaxed_bare_face": "each element's outermost atom lies at a depth of 0.0 Å for C and 0.2 Å for Nb", "bare_work_function_eV": 3.74}, "film": {"formula": "Ni2B", "space_group": "I4/mcm", "lattice_lengths_A": [4.922, 4.922, 4.195], "face": "(101)", "cells_in_the_ending": 1, "outer_planes_before_relaxing": "NiB, Ni at 0.5 Å, NiB at 1.7 Å, Ni at 2.1 Å", "on_the_relaxed_bare_face": "each element's outermost atom lies at a depth of 0.0 Å for Ni and 0.2 Å for B", "note": "The lattice lengths are the unstrained crystal's, and the bare levels the strained film's.", "bare_work_function_eV": 5.02}, "fit": "4 cells of Ni₂B(101) on 6 of NbC(100), with [10-1] along [011], in 60.1 Å² and 156 atoms; the film is strained by −2.1% and −3.6% in the plane and +3.6% along its normal", "values": {"work_of_separation_J_per_m2": 3.56, "shortest_distance_across_A": 1.89, "contact_potential_eV": 1.28}, "standard_errors": {}, "definitions": {"work_of_separation_J_per_m2": "The energy to part the interface into two relaxed slabs, with the film still strained.", "shortest_distance_across_A": "The shortest distance between an atom of the substrate and one of the film.", "contact_potential_eV": "The film's work function less the substrate's, on the bare faces that join."}, "search": ["the learned potential PET-MAD, with D3's dispersion, relaxed 32 placings, and has a work of separation of 3.72 J/m² for this one", "NbC ends, before relaxing and in one cell of its face, in NbC, NbC at 2.2 Å", "Ni₂B ends, before relaxing and in one cell of its face, in NiB, Ni at 0.5 Å, NiB at 1.7 Å, Ni at 2.1 Å"], "other_endings": [], "bonding": "shortest distance across 1.89 Å (Ni–C, the film's atom first); contacts within 1.17 times their covalent radii and 0.7 Å of both atoms' shortest: Ni–C 11.7 per nm² at 1.89–2.11 Å, B–Nb 6.7 per nm² at 2.44–2.82 Å, Ni–Nb 11.7 per nm² at 2.54–3.11 Å", "structure": {"cell_A": [[6.329, 0.0, 0.0], [0.0, 9.493, 0.0], [0.0, 0.0, 38.4]], "symbols": "Nb C Nb C Nb C Nb C Nb C Nb C Nb C Nb C Nb C Nb C Nb C Nb C Nb C Nb C Nb C Nb C Nb C Nb C Nb C Nb C Nb C Nb C Nb C Nb C Nb C Nb C Nb C Nb C Nb C Nb C Nb C Nb C Nb C Nb C Nb C Nb C Ni B Ni Ni B Ni Ni B Ni Ni B Ni Ni B Ni Ni B Ni Ni B Ni Ni B Ni Ni B Ni Ni B Ni Ni B Ni Ni B Ni Ni B Ni Ni B Ni Ni B Ni Ni B Ni Ni B Ni Ni B Ni Ni B Ni Ni B Ni Ni B Ni Ni B Ni Ni B Ni Ni B Ni Ni B Ni Ni B Ni Ni B Ni Ni B Ni", "substrate_atoms": 72, "positions_from_the_learned_potential_A": [[1.59, 1.58, 7.7], [0.0, 0.0, 7.48], [0.0, 9.49, 9.82], [1.58, 1.58, 9.76], [1.58, 1.58, 12.02], [0.0, 0.0, 12.02], [0.01, 0.03, 14.25], [1.59, 1.59, 14.26], [1.62, 1.59, 16.48], [0.0, 0.03, 16.48], [6.32, 0.03, 18.65], [1.57, 1.57, 18.72], [1.59, 4.75, 7.7], [0.0, 3.16, 7.48], [0.0, 3.16, 9.82], [1.58, 4.75, 9.76], [1.58, 4.75, 12.02], [0.0, 3.16, 12.02], [6.31, 3.17, 14.28], [1.59, 4.74, 14.28], [1.61, 4.76, 16.52], [0.01, 3.16, 16.48], [0.05, 3.17, 18.6], [1.61, 4.78, 18.81], [1.59, 7.91, 7.7], [0.0, 6.33, 7.48], [0.0, 6.33, 9.82], [1.58, 7.91, 9.76], [1.58, 7.91, 12.02], [0.0, 6.33, 12.02], [0.01, 6.31, 14.31], [1.57, 7.91, 14.27], [1.54, 7.89, 16.48], [0.0, 6.3, 16.56], [6.32, 6.31, 18.72], [1.57, 7.91, 18.67], [4.75, 1.58, 7.7], [3.17, 0.0, 7.48], [3.17, 9.49, 9.82], [4.75, 1.58, 9.76], [4.75, 1.58, 12.02], [3.16, 0.0, 12.02], [3.16, 0.0, 14.27], [4.74, 1.58, 14.29], [4.72, 1.61, 16.54], [3.17, 9.47, 16.49], [3.16, 9.44, 18.6], [4.76, 1.58, 18.81], [4.75, 4.75, 7.7], [3.17, 3.16, 7.48], [3.17, 3.16, 9.82], [4.75, 4.75, 9.76], [4.75, 4.75, 12.02], [3.16, 3.16, 12.02], [3.18, 3.18, 14.32], [4.74, 4.75, 14.3], [4.73, 4.73, 16.55], [3.16, 3.17, 16.58], [3.11, 3.17, 18.77], [4.73, 4.72, 18.98], [4.75, 7.91, 7.7], [3.17, 6.33, 7.48], [3.17, 6.33, 9.82], [4.75, 7.91, 9.76], [4.75, 7.91, 12.02], [3.16, 6.33, 12.02], [3.16, 6.33, 14.26], [4.76, 7.91, 14.24], [4.8, 7.9, 16.43], [3.17, 6.35, 16.46], [3.2, 6.37, 18.6], [4.77, 7.92, 18.63], [2.84, 8.03, 30.92], [1.55, 0.13, 30.69], [3.43, 0.96, 30.53], [1.48, 1.7, 29.38], [0.21, 0.09, 29.14], [2.09, 8.82, 28.82], [3.32, 0.93, 27.7], [5.2, 0.14, 27.46], [0.76, 0.93, 27.21], [1.98, 8.81, 26.06], [3.87, 0.1, 25.81], [2.6, 1.69, 25.55], [0.66, 0.92, 24.41], [2.55, 0.13, 24.15], [4.43, 0.92, 23.91], [2.46, 1.67, 22.8], [1.21, 0.06, 22.42], [3.11, 8.87, 22.15], [4.46, 1.02, 20.66], [6.28, 0.06, 21.07], [1.77, 1.03, 20.56], [2.84, 3.29, 30.92], [1.55, 4.88, 30.69], [3.43, 5.7, 30.53], [1.48, 6.45, 29.38], [0.21, 4.83, 29.14], [2.09, 4.08, 28.82], [3.32, 5.67, 27.7], [5.2, 4.89, 27.46], [0.76, 5.67, 27.21], [1.98, 4.06, 26.06], [3.87, 4.85, 25.81], [2.6, 6.44, 25.55], [0.65, 5.68, 24.4], [2.55, 4.89, 24.18], [4.44, 5.69, 23.9], [2.48, 6.46, 22.78], [1.22, 4.86, 22.53], [3.15, 4.14, 22.31], [4.44, 5.67, 20.87], [6.3, 4.87, 21.1], [1.81, 5.56, 20.61], [6.0, 0.91, 30.92], [4.71, 2.5, 30.69], [0.26, 3.33, 30.53], [4.64, 4.08, 29.38], [3.38, 2.46, 29.14], [5.26, 1.7, 28.82], [0.15, 3.3, 27.7], [2.04, 2.51, 27.46], [3.93, 3.3, 27.21], [5.15, 1.69, 26.06], [0.71, 2.47, 25.81], [5.76, 4.06, 25.55], [3.83, 3.29, 24.43], [5.71, 2.5, 24.18], [1.28, 3.3, 23.93], [5.66, 4.07, 22.84], [4.37, 2.44, 22.49], [6.23, 1.69, 22.26], [1.2, 3.3, 21.15], [3.1, 2.51, 21.15], [4.95, 3.37, 20.67], [6.0, 5.66, 30.92], [4.71, 7.25, 30.69], [0.26, 8.07, 30.53], [4.64, 8.82, 29.38], [3.38, 7.21, 29.14], [5.26, 6.45, 28.82], [0.15, 8.05, 27.7], [2.04, 7.26, 27.46], [3.93, 8.05, 27.21], [5.15, 6.44, 26.06], [0.71, 7.22, 25.81], [5.76, 8.81, 25.55], [3.82, 8.05, 24.37], [5.72, 7.26, 24.15], [1.27, 8.06, 23.9], [5.62, 8.8, 22.76], [4.37, 7.2, 22.41], [6.32, 6.52, 22.2], [1.33, 8.04, 20.59], [3.11, 7.18, 21.04], [4.94, 8.05, 20.52]], "relaxed_positions_A": [[1.59, 1.58, 7.7], [0.0, 0.0, 7.48], [0.0, 9.49, 9.82], [1.58, 1.58, 9.76], [1.58, 1.58, 12.02], [0.0, 0.0, 12.02], [0.0, 0.0, 14.23], [1.58, 1.58, 14.23], [1.59, 1.58, 16.45], [-0.0, -0.0, 16.46], [6.31, 0.02, 18.63], [1.57, 1.57, 18.68], [1.59, 4.75, 7.7], [0.0, 3.16, 7.48], [0.0, 3.16, 9.82], [1.58, 4.75, 9.76], [1.58, 4.75, 12.02], [0.0, 3.16, 12.02], [6.34, 3.16, 14.28], [1.58, 4.75, 14.24], [1.59, 4.75, 16.47], [0.0, 3.17, 16.49], [0.05, 3.17, 18.59], [1.6, 4.78, 18.78], [1.59, 7.91, 7.7], [0.0, 6.33, 7.48], [0.0, 6.33, 9.82], [1.58, 7.91, 9.76], [1.58, 7.91, 12.02], [0.0, 6.33, 12.02], [-0.0, 6.31, 14.25], [1.58, 7.91, 14.23], [1.57, 7.89, 16.44], [0.0, 6.32, 16.52], [6.32, 6.34, 18.69], [1.58, 7.92, 18.66], [4.75, 1.58, 7.7], [3.17, 0.0, 7.48], [3.17, 9.49, 9.82], [4.75, 1.58, 9.76], [4.75, 1.58, 12.02], [3.16, 0.0, 12.02], [3.17, 0.01, 14.24], [4.75, 1.58, 14.24], [4.74, 1.61, 16.47], [3.17, 9.5, 16.48], [3.16, 9.44, 18.61], [4.76, 1.57, 18.76], [4.75, 4.75, 7.7], [3.17, 3.16, 7.48], [3.17, 3.16, 9.82], [4.75, 4.75, 9.76], [4.75, 4.75, 12.02], [3.16, 3.16, 12.02], [3.16, 3.17, 14.26], [4.75, 4.74, 14.25], [4.75, 4.73, 16.47], [3.17, 3.17, 16.53], [3.11, 3.15, 18.73], [4.74, 4.73, 18.99], [4.75, 7.91, 7.7], [3.17, 6.33, 7.48], [3.17, 6.33, 9.82], [4.75, 7.91, 9.76], [4.75, 7.91, 12.02], [3.16, 6.33, 12.02], [3.16, 6.32, 14.25], [4.75, 7.91, 14.23], [4.76, 7.91, 16.44], [3.17, 6.32, 16.47], [3.19, 6.38, 18.6], [4.75, 7.93, 18.62], [2.82, 8.06, 30.93], [1.53, 0.16, 30.7], [3.41, 0.98, 30.54], [1.46, 1.73, 29.39], [0.19, 0.11, 29.15], [2.07, 8.85, 28.83], [3.3, 0.95, 27.7], [5.18, 0.17, 27.47], [0.74, 0.96, 27.22], [1.96, 8.84, 26.07], [3.85, 0.13, 25.81], [2.58, 1.72, 25.56], [0.65, 0.94, 24.41], [2.54, 0.15, 24.16], [4.41, 0.95, 23.91], [2.44, 1.69, 22.77], [1.19, 0.09, 22.43], [3.09, 8.89, 22.14], [4.46, 1.06, 20.62], [6.26, 0.09, 21.07], [1.71, 1.08, 20.53], [2.82, 3.31, 30.93], [1.53, 4.9, 30.7], [3.41, 5.73, 30.54], [1.46, 6.48, 29.39], [0.19, 4.86, 29.15], [2.07, 4.1, 28.83], [3.3, 5.7, 27.7], [5.18, 4.92, 27.47], [0.74, 5.7, 27.22], [1.96, 4.09, 26.07], [3.85, 4.87, 25.81], [2.58, 6.47, 25.56], [0.63, 5.7, 24.4], [2.53, 4.91, 24.19], [4.42, 5.71, 23.91], [2.47, 6.48, 22.78], [1.2, 4.89, 22.54], [3.14, 4.17, 22.3], [4.44, 5.72, 20.83], [6.27, 4.88, 21.1], [1.77, 5.59, 20.59], [5.98, 0.94, 30.93], [4.69, 2.53, 30.7], [0.24, 3.36, 30.54], [4.62, 4.1, 29.39], [3.36, 2.49, 29.15], [5.24, 1.73, 28.83], [0.13, 3.33, 27.7], [2.02, 2.54, 27.47], [3.91, 3.33, 27.22], [5.13, 1.72, 26.07], [0.69, 2.5, 25.81], [5.74, 4.09, 25.56], [3.81, 3.31, 24.42], [5.7, 2.52, 24.19], [1.26, 3.32, 23.92], [5.63, 4.09, 22.83], [4.35, 2.48, 22.49], [6.2, 1.72, 22.26], [1.18, 3.33, 21.17], [3.08, 2.56, 21.14], [4.89, 3.42, 20.64], [5.98, 5.69, 30.93], [4.69, 7.28, 30.7], [0.24, 8.1, 30.54], [4.62, 8.85, 29.39], [3.36, 7.23, 29.15], [5.24, 6.48, 28.83], [0.13, 8.07, 27.7], [2.02, 7.29, 27.47], [3.91, 8.07, 27.22], [5.13, 6.47, 26.07], [0.69, 7.25, 25.81], [5.74, 8.84, 25.56], [3.8, 8.07, 24.37], [5.69, 7.28, 24.16], [1.25, 8.08, 23.9], [5.61, 8.83, 22.75], [4.37, 7.23, 22.43], [6.3, 6.55, 22.19], [1.31, 8.07, 20.55], [3.08, 7.2, 21.05], [4.9, 8.08, 20.5]], "largest_force_eV_per_A": 0.047}, "run_times": ["structure search with the learned potential PET-MAD and D3 (156 atoms): 169 s on 16 vCPUs (Intel Xeon).", "r²SCAN+rVV10 relaxation of a slab in our DFT code, 3 runs (72 to 156 atoms): 61 to 1,140 s each on 16 vCPUs (AMD EPYC, Intel Xeon).", "r²SCAN+rVV10 single point of a slab in our DFT code, 3 runs (72 to 156 atoms): 54 to 591 s each on 16 vCPUs (AMD EPYC, Intel Xeon)."]}